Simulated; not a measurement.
{"formula": "Sc5Sn", "space_group": "Cmmm", "property": "relaxed structure and formation energy", "method": {"name": "r²SCAN", "program": "dft", "known_error": "On alloys and other crystals with few anions or none in our tests, it missed measured formation enthalpies by 0.05 eV per atom and volumes by 1.5% on average. Its competing phases and elements may have used any of our builds. Put on one zero, their energies agreed within 0.13 meV per atom in nine of ten, but about one magnetic run in fifty ended in another state."}, "notes": ["A learned potential took the relaxation's first steps, and DFT finished it. No distortion of lower symmetry was looked for, except any that an order of spins or orbitals brings, so the crystal may be unstable against one.", "The values with spin–orbit coupling rest on a further run, with no atom moved and the spins started along c. All the others leave it out.", "The hull is built from a list of measured and predicted phases of these elements, in the same method. Most of those were relaxed by a learned potential and then loosely by DFT, which in a few left the potential's cell as it was.", "In our tests the cohesive energies of 22 transition metals missed by 0.4 eV per atom on average, and a compound carries its elements' errors in proportion.", "The states at the Fermi level are averaged over about 0.1 eV.", "A label such as Sc1 counts that element's sites, in the structure's order.", "The formation energy is relative to hcp Sc (ferromagnetic in r²SCAN, unlike the real metal; the moments lower that metal by about 40 meV per Sc atom) and grey Sn.", "Our list of phases has no other structure of this formula, so none was compared.", "r²SCAN puts grey tin, the reference for Sn, about 0.1 eV per atom too far below white tin, the metal (against the real difference in Mehl et al., arXiv:2010.07168). So a metal's formation energy can be about 0.1 eV too high for each Sn atom, as our fit to measured intermetallics also finds, with a wide scatter. That changes its energy above the hull only where elemental Sn is a competing phase.", "r²SCAN can give a metal moments that are too large, or that the real one lacks, and can choose the wrong order."], "caution": "Some of these results are doubtful; see the notes after them.", "structure": {"cell": {"a": 4.477, "b": 14.162, "c": 4.481}, "sites": [["Sc", "2a", 0, 0, 0], ["Sc", "4i", 0, 0.3328, 0], ["Sc", "4j", 0, 0.1602, 0.5], ["Sn", "2c", 0.5, 0, 0.5]], "relaxed_in": "r²SCAN", "before_relaxation": {"source": "a calculated one from the Alexandria database", "space_group": "Cmmm", "cell": {"a": 4.511, "b": 13.82, "c": 4.506}, "sites": [["Sc", "2a", 0, 0, 0], ["Sc", "4i", 0, 0.3298, 0], ["Sc", "4j", 0, 0.1619, 0.5], ["Sn", "2c", 0.5, 0, 0.5]]}}, "values": {"formation_energy_eV_per_atom": -0.3, "energy_above_hull_meV_per_atom": 39, "cohesive_energy_eV_per_atom": 4.2, "band_gap_eV": 0.0, "states_at_fermi_level_per_eV_per_atom": 0.79, "unenhanced_sommerfeld_coefficient_mJ_per_K2_per_mol_of_atoms": 1.86, "density_g_per_cm3": 4.01, "volume_Å3_per_atom": 23.68, "magnetic_order": "ferromagnetic", "kind_of_order_is_decided_in_this_method": false, "net_moment_μB_per_formula_unit": 2.84, "formation_energy_with_spin_orbit_eV_per_atom": -0.3, "band_gap_with_spin_orbit_eV": 0.0, "states_at_fermi_level_with_spin_orbit_per_eV_per_atom": 0.82, "dimensions_of_bonding": 3, "is_polar": false, "nearest_neighbours_Å": {"Sc–Sc": 3.17, "Sc–Sn": 3.17}, "neighbours": {"Sc1": "4 Sn at 3.17 Å and 8 Sc (4 at 3.19 and 4 at 3.26 Å) [cuboctahedron]", "Sc2": "10 Sc at 3.17 to 3.32 Å and 2 Sn at 3.26 Å [cuboctahedron]", "Sc3": "10 Sc at 3.17 to 3.39 Å and 2 Sn at 3.19 Å [cuboctahedron]", "Sn": "12 Sc (4 at 3.17, 4 at 3.19 and 4 at 3.26 Å) [cuboctahedron]"}, "lowest_mixture_of_other_formulas": [{"formula": "Sc3Sn", "space_group": "P6_3/mmc", "share_of_atoms": 0.667, "formation_energy_eV_per_atom": -0.509, "structure_is_from": "the Materials Project"}, {"formula": "Sc", "share_of_atoms": 0.333}], "energy_above_that_mixture_meV_per_atom": 39}, "notes_on_the_results": {"notes": ["The relaxed crystal is itself among the listed phases, one from Alexandria.", "The magnetic order is undecided, since the lowest states are too close to rank with confidence."]}, "run_times": {"relaxation_and_ground_state": ["The learned potential PET-MAD, first guess at the structure, which DFT may not use (6 atoms): 15 s on 4 vCPUs (Intel Xeon).", "r²SCAN single point, 3 runs (6 atoms, spin-polarised): from 8 s (75 k-points) to 26 s (288 k-points, light settings) on 4 vCPUs, summing to 55 s.", "r²SCAN single point, 4 runs (12 atoms, 144 k-points, spin-polarised, light settings): 19 to 32 s each on 16 vCPUs, summing to 1.7 min.", "r²SCAN relaxation (6 atoms, 280 k-points, spin-polarised, 5 steps): 46 s on 4 vCPUs (Intel Xeon Platinum 8259CL).", "r²SCAN single point, 10 runs (6 atoms, 288 k-points, light settings): from 8 s to 28 s (spin-polarised) on 4 vCPUs (AMD EPYC), summing to 3.7 min.", "r²SCAN single point, 18 runs (12 atoms, spin-polarised): from 9 s (144 k-points, light settings) to 17 s (324 k-points) on 16 vCPUs (AMD EPYC), summing to 3.7 min.", "r²SCAN relaxation, 2 runs (12 atoms, 140 k-points, spin-polarised, 4 steps): 15 s each on 16 vCPUs (AMD EPYC).", "r²SCAN single point with band energies (6 atoms, 648 k-points, bands at 261 k-points, spin-polarised): 16 s on 16 vCPUs (AMD EPYC).", "r²SCAN single point with density of states (6 atoms, 189 k-points, 1,512-point k-mesh for the density of states, spin-polarised): 13 s on 16 vCPUs (AMD EPYC).", "r²SCAN+SOC single point with density of states (6 atoms, 189 k-points, 1,512-point k-mesh for the density of states): 33 s on 16 vCPUs (AMD EPYC).", "Together these used 2.2 vCPU-hours."]}}